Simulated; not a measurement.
{"formula": "C4H8N12O6", "space_group": "P2_1/c", "property": "orbital make-up of the electronic states", "method": {"name": "r²SCAN+rVV10, with Löwdin's projections of the states", "program": "our DFT code", "known_error": "In our tests on 61 crystals, our DFT code and VASP agreed within 0.05 eV on a centre and 1 point on a share nine times in ten, but another choice of orbitals often changes a share by 10 to 60% of itself, and typically moves a centre by 0.1 eV, or by 0.3 for an early metal's d and 0.7 for a metal's p."}, "notes": ["Our DFT code projects the states on free atoms' orbitals, made orthogonal by Löwdin's method, and our own script averages over energy, so counts and shares are approximate.", "A shell's centre is the mean energy of the middle 80% of its filled states, over all its element's atoms, and its marks are the means around their 10% and 90% points. Its count includes its share of the bonds, so a formally empty shell has one too.", "Energies are from the valence-band top, and states are counted down to −12 eV. A shell may have gaps between its marks, so its centre is a mean and needn't be a level. Weight in a distant band can pull a mark far out, and the centre too.", "The shares of the highest filled and the lowest empty state are means over any states that are degenerate with them. Those within 0.3 eV can differ, since a flatter band nearby can outweigh that state.", "The rest of the states lies in shells that aren't named, such as most elements' outer s, or in no orbital, as between the atoms.", "The remaining notes are on the crystal's structure and ground state.", "In a crystal of molecules, the gap in r²SCAN+rVV10 was typically 35 to 45% narrower than by G₀W₀ in our tests."], "caution": "Some of these results are doubtful; see the notes after them.", "values": {"filled_shells": {"C 2p": {"electrons_per_atom": 2.1, "centre_eV": -6.09, "lower_mark_eV": -9.8, "upper_mark_eV": -1.7}, "H 1s": {"electrons_per_atom": 0.5, "centre_eV": -7.84, "lower_mark_eV": -10.7, "upper_mark_eV": -5.9}, "O 2p": {"electrons_per_atom": 4.5, "centre_eV": -3.17, "lower_mark_eV": -8.4, "upper_mark_eV": -0.6}, "N 2p": {"electrons_per_atom": 3.0, "centre_eV": -5.73, "lower_mark_eV": -9.6, "upper_mark_eV": -1.2}}, "shares_within_0.3_eV_of_the_valence_band_top_percent": {"N 2p": 50, "O 2p": 43, "C 2p": 6, "the rest": 1}, "shares_within_0.3_eV_of_the_conduction_band_bottom_percent": {"N 2p": 80, "C 2p": 16, "O 2p": 1, "the rest": 3}, "shares_of_the_highest_filled_state_percent": {"N 2p": 89, "C 2p": 9, "O 2p": 1, "the rest": 1}, "shares_of_the_lowest_empty_state_percent": {"N 2p": 79, "C 2p": 17, "O 2p": 1, "the rest": 3}}, "structure": {"cell": {"a": 7.219, "b": 8.819, "c": 9.967, "beta": 118.04}, "sites": [["C", "4e", 0.0212, 0.213, 0.4661], ["C", "4e", 0.2187, 0.1752, 0.8766], ["H", "4e", 0.0839, 0.6992, 0.9854], ["H", "4e", 0.3068, 0.1049, 0.3329], ["H", "4e", 0.2938, 0.5416, 0.3606], ["H", "4e", 0.4134, 0.0928, 0.797], ["O", "4e", 0.2848, 0.7469, 0.8798], ["O", "4e", 0.3936, 0.5698, 0.7805], ["O", "4e", 0.4886, 0.2017, 0.1989], ["N", "4e", 0.0542, 0.0029, 0.9665], ["N", "4e", 0.0855, 0.1477, 0.937], ["N", "4e", 0.1028, 0.1048, 0.4242], ["N", "4e", 0.2236, 0.1735, 0.3684], ["N", "4e", 0.3139, 0.4303, 0.3408], ["N", "4e", 0.3965, 0.7053, 0.8212]], "relaxed_in": "r²SCAN+rVV10", "starting_structure": "a measured one from the Crystallography Open Database"}, "ground_state": {"method": "r²SCAN+rVV10", "program": "our DFT code", "energy_above_hull_meV_per_atom": 501, "magnetic_order": "none"}, "notes_on_the_results": {"notes": ["What a shell has below the lowest energy that is counted, as in the 2s bands of N, O and F, is left out, so its count can be short. That limit may run through a band here, so the marks and centres of H 1s may depend on it.", "The remaining notes are on the crystal's structure and ground state.", "Its volume ends 7% smaller than in the measured structure from which it began. The calculation leaves out thermal and zero-point expansion."]}, "run_times": {"this_property": ["Our DFT code, r²SCAN+rVV10 single point with density of states (60 atoms, 36 k-points, 392-point k-mesh for the density of states): 3.7 min on 16 vCPUs (Intel Xeon)."]}}